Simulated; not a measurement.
{"formula": "K2NbI4Br2", "space_group": "C2/m", "property": "a calculation that gave no result", "of": {"calculation": "magnetocrystalline anisotropy", "settings": {"functional": "r2SCAN", "self-consistent": false}}, "method": {"name": "magnetocrystalline anisotropy, for the crystal as relaxed in r²SCAN+rVV10", "program": "dft"}, "notes": ["The remaining notes are on the crystal's structure and ground state.", "Without a U, the gap in r²SCAN+rVV10 of a compound with moments on an open d shell can be several times too narrow.", "r²SCAN+rVV10 can choose the wrong magnetic order, or give one to a crystal that really has none."], "structure": {"cell": {"a": 10.02, "b": 11.698, "c": 7.48, "beta": 131.76}, "sites": [["K", "4g", 0, 0.2259, 0], ["Nb", "2c", 0, 0, 0.5], ["I", "4h", 0, 0.2427, 0.5], ["I", "4i", 0.3005, 0, 0.9934], ["Br", "4i", 0.2019, 0, 0.407]], "relaxed_in": "r²SCAN+rVV10", "starting_structure": "a calculated one, made by putting other elements into a structure from the Materials Project or the Crystallography Open Database and relaxing it with the learned potential PET-OMat"}, "ground_state": {"method": "r²SCAN+rVV10", "program": "dft", "energy_above_hull_meV_per_atom": 3, "magnetic_order": "antiferromagnetic"}, "notes_on_the_results": {"notes": ["The anisotropy is not settled, since second variation couldn't be solved, and self-consistent runs alone aren't made for an order of so low a symmetry. The finest k-mesh has 30 points, with a smearing of 0.05 eV."]}, "run_times": {"this_calculation": ["r²SCAN single point with force-theorem magnetic anisotropy, stopped by an error (18 atoms, 30 k-points, spin-polarised): 2.6 min on 16 vCPUs (Intel Xeon).", "r²SCAN single point (18 atoms, 30 k-points, spin-polarised): 43 s on 16 vCPUs (Intel Xeon).", "pymatgen, Ewald sums of magnetic dipoles: 2 s on 4 vCPUs (Intel Xeon).", "Together these used 54 vCPU-minutes."]}}